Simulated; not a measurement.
{"formula": "C8H16I4O4U", "space_group": "P2_1/c", "property": "Bader charges", "method": {"name": "r²SCAN+rVV10, with Bader's analysis of the density", "program": "our DFT code", "known_error": "In our tests on over 100 crystals, our DFT code's and VASP's mean charges of an element differed by 0.01 e in the median, and by about 0.3 e at most, in perchlorates, where our DFT code's match a calculation with all the electrons."}, "notes": ["Sites are numbered by element in the order of the structure's list, and are given only where an element's atoms differ by 0.05 e or more.", "A Bader charge is not an oxidation state: in a salt it's usually smaller, and in an alloy it also counts how the atoms share the space.", "Our own script averages the atoms' charges, and gives any maximum of the density on a bond between two like atoms of a non-metal or metalloid to those atoms.", "The values leave out spin–orbit coupling.", "The remaining notes are on the crystal's structure and ground state.", "A partly filled 5f shell has several states in r²SCAN, and a calculation can end in one that is up to 0.1 eV per atom above the lowest, with another gap and another ranking of the magnetic orders.", "The ground state's moments on uranium are the spins alone, without the orbital moments that spin–orbit coupling brings. The real moments on uranium, and their order, may be quite different, or they may vanish.", "r²SCAN puts the filled 5f levels of uranium too high and the empty ones too low, so the real gap may be much wider than r²SCAN's.", "With spin–orbit coupling a gap in r²SCAN+rVV10 is usually too narrow, so it needn't be nearer the real one than the gap without.", "r²SCAN+rVV10 can choose the wrong magnetic order, or give one to a crystal that really has none."], "caution": "The crystal's structure or ground state is in some doubt; see the notes after the results.", "values": {"mean_charges_e": {"U": 2.18, "H": 0.06, "C": 0.44, "O": -1.13, "I": -0.55}, "charges_of_unlike_sites_e": {"H1": 0.03, "H2": 0.09, "H3": 0.03, "H4": 0.09, "H5": 0.06, "H6": 0.05, "H7": 0.07, "H8": 0.07, "C1": 0.5, "C2": 0.38, "C3": 0.51, "C4": 0.38}, "mean_basin_volumes_Å3": {"U": 20.5, "H": 6.7, "C": 7.6, "O": 12.7, "I": 52.9}}, "structure": {"cell": {"a": 8.335, "b": 8.712, "c": 15.213, "beta": 122.35}, "sites": [["U", "2a", 0, 0, 0], ["H", "4e", 0.1734, 0.0673, 0.6462], ["H", "4e", 0.1635, 0.1806, 0.2843], ["H", "4e", 0.1717, 0.5684, 0.9569], ["H", "4e", 0.1673, 0.679, 0.3147], ["H", "4e", 0.2863, 0.0584, 0.7839], ["H", "4e", 0.2902, 0.5611, 0.8881], ["H", "4e", 0.2927, 0.1747, 0.2207], ["H", "4e", 0.2899, 0.6723, 0.4536], ["C", "4e", 0.1651, 0.1053, 0.7125], ["C", "4e", 0.1696, 0.2219, 0.2185], ["C", "4e", 0.1666, 0.6066, 0.8866], ["C", "4e", 0.1693, 0.7205, 0.383], ["O", "4e", 0.0017, 0.1616, 0.1247], ["O", "4e", 0.0023, 0.5468, 0.7964], ["I", "4e", 0.2971, 0.6962, 0.6691], ["I", "4e", 0.3021, 0.1941, 0.0078]], "relaxed_in": "r²SCAN+rVV10", "starting_structure": "a measured one from the Crystallography Open Database"}, "ground_state": {"method": "r²SCAN+rVV10", "program": "our DFT code", "energy_above_hull_meV_per_atom": 189, "magnetic_order": "antiferromagnetic", "kind_of_order_is_decided_in_this_method": false}, "notes_on_the_results": {"notes": ["The basins leave out 3% of the cell, where the density is under 0.001 electrons per bohr³.", "The remaining notes are on the crystal's structure and ground state.", "The magnetic order is undecided, since the lowest states are too close to rank with confidence. The spins lie 8.3 Å or more apart and hardly couple, so they would be paramagnetic at all but the lowest temperatures.", "The ground state's band edges weren't searched for again with spin–orbit coupling, so its gap with that may be too wide."]}, "run_times": {"this_property": ["Our DFT code, r²SCAN+rVV10 single point with Bader charges (66 atoms, 54 k-points, spin-polarised): 16 min on 16 vCPUs (Intel Xeon)."]}}